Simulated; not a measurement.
{"formula": "LiInSnF6", "space_group": "P-31c", "property": "electric field gradients and quadrupole couplings", "method": {"name": "r²SCAN", "program": "dft", "known_error": "In our tests on 74 crystals, 83 quadrupole couplings of various elements lay typically 10% from the measured ones, and within 25% four times in five, though small ones can be far off."}, "notes": ["The gradients are for atoms at rest. Vzz is the tensor's principal value of largest size. A coupling is the size of eQVzz/h, for the isotope's tabulated quadrupole moment Q (Stone, IAEA, INDC(NDS)-0833, 2021).", "Spin–orbit coupling is left out, which can move the gradients at and beside In and Sn. In our tests it moved some heavy elements' by next to nothing, and Bi's in Bi₂Se₃ by over half.", "The remaining notes are on the crystal's structure and ground state.", "The gap of a halide in r²SCAN is typically 25 to 35% too narrow, by our tests."], "values": {"sites": {"Li": {"Vzz_1e21_V_per_m2": -0.044, "asymmetry": 0.0, "isotope": "7Li", "quadrupole_coupling_size_MHz": 0.043, "highest_NQR_line_MHz": 0.021}, "In": {"Vzz_1e21_V_per_m2": 3.31, "asymmetry": 0.0, "Vzz_axis": "along c", "isotope": "115In", "quadrupole_coupling_size_MHz": 61.7, "highest_NQR_line_MHz": 10.3}, "Sn": {"Vzz_1e21_V_per_m2": -1.84, "asymmetry": 0.0}, "F": {"Vzz_1e21_V_per_m2": 7.37, "asymmetry": 0.57}}}, "structure": {"cell": {"a": 5.368, "c": 10.318}, "sites": [["Li", "2c", "1/3", "2/3", 0.25], ["In", "2d", "2/3", "1/3", 0.25], ["Sn", "2b", 0, 0, 0], ["F", "12i", 0.0061, 0.3617, 0.1407]], "relaxed_in": "r²SCAN", "starting_structure": "a calculated one from the Alexandria database"}, "ground_state": {"method": "r²SCAN", "program": "dft", "energy_above_hull_meV_per_atom": 57, "magnetic_order": "none"}, "notes_on_the_results": {"notes": ["By Löwdin's projections, In's p orbital along the axis of Vzz holds 0.33 electrons, and the two across it 0.35 each on average. These counts move charge from anions to cations, so they compare only between sites with like neighbours, and to about 0.03 electron. In our tests an imbalance of under 0.2 electron followed the gradient poorly."]}, "run_times": {"this_property": ["r²SCAN single point with electric field gradients (18 atoms, 196 k-points): 15 s on 4 vCPUs (Intel Xeon).", "r²SCAN single point (18 atoms, 196 k-points): 24 s on 4 vCPUs (Intel Xeon).", "Together these used 2.6 vCPU-minutes."]}}